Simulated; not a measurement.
{"formula": "SrCaPd2Ga2", "space_group": "P-3m1", "property": "relaxed structure and formation energy", "method": {"name": "r²SCAN", "program": "dft", "known_error": "On alloys and other crystals with few anions or none in our tests, it missed measured formation enthalpies by 0.05 eV per atom and volumes by 1.5% on average. Its competing phases and elements may have used any of our builds. Put on one zero, their energies agreed within 0.13 meV per atom in nine of ten, but about one magnetic run in fifty ended in another state."}, "notes": ["The hull is built from a list of measured and predicted phases of these elements, in the same method. Most of those were relaxed by a learned potential and then loosely by DFT, which in a few left the potential's cell as it was.", "In our tests the cohesive energies of 22 transition metals missed by 0.4 eV per atom on average, and a compound carries its elements' errors in proportion.", "The states at the Fermi level are averaged over about 0.1 eV.", "Our list of phases has no other structure of this formula, so none was compared."], "structure": {"cell": {"a": 4.368, "c": 8.274}, "sites": [["Sr", "1a", 0, 0, 0], ["Ca", "1b", 0, 0, 0.5], ["Pd", "2d", "1/3", "2/3", 0.2736], ["Ga", "2d", "1/3", "2/3", 0.7279]], "relaxed_in": "r²SCAN", "before_relaxation": {"source": "a calculated one from the Alexandria database", "space_group": "P-3m1", "cell": {"a": 4.458, "c": 8.01}, "sites": [["Sr", "1a", 0, 0, 0], ["Ca", "1b", 0, 0, 0.5], ["Pd", "2d", "1/3", "2/3", 0.2796], ["Ga", "2d", "1/3", "2/3", 0.7236]]}}, "values": {"formation_energy_eV_per_atom": -0.703, "energy_above_hull_meV_per_atom": 48, "cohesive_energy_eV_per_atom": 3.66, "band_gap_eV": 0.0, "states_at_fermi_level_per_eV_per_atom": 0.6, "unenhanced_sommerfeld_coefficient_mJ_per_K2_per_mol_of_atoms": 1.4, "density_g_per_cm3": 5.83, "volume_Å3_per_atom": 22.79, "magnetic_order": "none", "dimensions_of_bonding": 3, "is_polar": false, "nearest_neighbours_Å": {"Pd–Ga": 2.52, "Ca–Pd": 3.14, "Sr–Ga": 3.38}, "neighbours": {"Sr": "6 Ga at 3.38 Å and 6 Pd at 3.39 Å", "Ca": "6 Pd at 3.14 Å and 6 Ga at 3.15 Å", "Pd": "3 Ga at 2.52 Å, 3 Ca at 3.14 Å and 3 Sr at 3.39 Å", "Ga": "3 Pd at 2.52 Å, 3 Ca at 3.15 Å and 3 Sr at 3.38 Å"}, "lowest_mixture_of_other_formulas": [{"formula": "Ca4Pd4Ga3", "space_group": "C2/c", "share_of_atoms": 0.458, "formation_energy_eV_per_atom": -0.79, "structure_is_by_analogy": true}, {"formula": "SrPdGa", "space_group": "P2_1/c", "share_of_atoms": 0.375, "formation_energy_eV_per_atom": -0.72, "structure_is_by_analogy": true}, {"formula": "SrGa2", "space_group": "P6/mmm", "share_of_atoms": 0.083, "formation_energy_eV_per_atom": -0.602, "structure_is_from": "the Materials Project"}, {"formula": "SrPd3Ga2", "space_group": "P6/mmm", "share_of_atoms": 0.083, "formation_energy_eV_per_atom": -0.812, "structure_is_from": "OQMD"}], "energy_above_that_mixture_meV_per_atom": 48}, "notes_on_the_results": {"notes": ["DFT reaches this structure both by itself and after a learned potential has taken the relaxation's first steps. No distortion of lower symmetry was looked for, except any that an order of spins or orbitals brings, so the crystal may be unstable against one.", "The formation energy is relative to fcc Sr (ferromagnetic in r²SCAN, unlike the real metal; the moments lower that metal by about 8 meV per Sr atom), fcc Ca, fcc Pd (ferromagnetic in r²SCAN, unlike the real metal; the moments lower that metal by about 10 meV per Pd atom) and α-Ga.", "No lower state came from starting with parallel or opposed spins."]}, "run_times": {"relaxation_and_ground_state": ["The learned potential PET-MAD, first guess at the structure, which DFT may not use (6 atoms): 16 s on 4 vCPUs (AMD EPYC).", "r²SCAN single point, 10 runs: from 6 s (6 atoms, 75 k-points, spin-polarised) to 20 s (12 atoms, 144 k-points, spin-polarised, light settings) on 4 vCPUs (AMD EPYC), summing to 2.0 min.", "r²SCAN single point, 2 runs (12 atoms, 144 k-points, spin-polarised, light settings): 14 to 16 s each on 16 vCPUs (AMD EPYC).", "r²SCAN relaxation, 3 runs (6 atoms): from 12 s (144 k-points, 5 steps) to 22 s (375 k-points, 7 steps) on 4 vCPUs (AMD EPYC), summing to 48 s.", "r²SCAN relaxation (6 atoms, 726 k-points, 7 steps): 13 s on 16 vCPUs (AMD EPYC).", "r²SCAN single point with band energies (6 atoms, 405 k-points, bands at 208 k-points): 18 s on 4 vCPUs (AMD EPYC).", "Together these used 25 vCPU-minutes."]}}